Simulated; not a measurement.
{"formula": "Pr(SO4)Cl", "space_group": "P2_1/c", "property": "large polarons", "method": {"name": "r²SCAN, by Fröhlich's model and Feynman's solution of it, from the band masses, the Born charges and the vibrations at Γ", "program": "our DFT code", "known_error": "In our tests on six simple semiconductors and halides, the electrons' coupling lay within 20% of the value that follows from measurements in five (listed by Devreese, arXiv:cond-mat/0004497) and was half of it in CuCl (whose measured phonon we took from memory), and holes, edges of d or f bands and compounds of Pb, Bi or Po weren't tested; none of those tests used our PAW files with 4f in the core."}, "notes": ["With 4f held in the core, the band edges are those of the other electrons, and the real crystal may have a 4f level between them.", "Masses are in electron masses, at the polar phonons' energy from each band edge, and α is the Fröhlich coupling. The model leaves out short-range forces, which can trap a carrier whatever its α.", "The remaining notes are on the crystal's structure and ground state.", "Pr is calculated as trivalent, with its 4f electrons held in the core, so their moment and levels are left out. Its PAW file is pslibrary's, regenerated with an added f projector that was set by agreement with VASP.", "Pr's filled 4f level can really lie above the anions' bands, and narrow the gap greatly.", "The gap in r²SCAN is usually too narrow, unless a real 4f level lies inside it."], "caution": "Some of these results are doubtful; see the notes after them.", "structure": {"cell": {"a": 6.702, "b": 8.12, "c": 8.584, "beta": 114.07}, "sites": [["Pr", "4e", 0.1141, 0.1954, 0.2243], ["S", "4e", 0.278, 0.583, 0.0652], ["Cl", "4e", 0.2324, 0.0358, 0.9717], ["O", "4e", 0.1273, 0.6854, 0.112], ["O", "4e", 0.1768, 0.5821, 0.8726], ["O", "4e", 0.2892, 0.0877, 0.6236], ["O", "4e", 0.494, 0.6573, 0.1266]], "relaxed_in": "r²SCAN", "starting_structure": "a calculated one from the Materials Project"}, "values": {"electron_frohlich_coupling": 5.24, "electron_polaron_binding_meV": 229, "electron_polaron_mass_m_e": 6.5, "hole_frohlich_coupling": 7.12, "hole_polaron_binding_meV": null, "hole_polaron_mass_m_e": null, "mean_longitudinal_polar_phonon_meV": 40}, "ground_state": {"method": "r²SCAN", "program": "our DFT code", "energy_above_hull_meV_per_atom": 0, "magnetic_order_without_4f_moments": "none"}, "notes_on_the_results": {"notes": ["ε∞ is 3.14 and ε₀ is 10.5, and 1/ε∞ − 1/ε₀, as a mean over directions, is 0.221. The longitudinal polar modes that screen most lie between 15 and 153 meV. One mean stands for them only roughly.", "Electrons, at Γ: the conductivity mass is 1.4, and α uses ⟨√m⟩² = 1.4. Summed over the polar modes, α is 5.24, and with a mean phonon of 40 meV the length √(ħ/2mω) is 8.1 Å. The polaron is bound by 229 meV, and its mass is 6.5.", "Holes, at Γ: the conductivity mass is 1.9, and α uses ⟨√m⟩² = 2.5. Summed over the polar modes, α is 7.12, and with a mean phonon of 40 meV the length √(ħ/2mω) is 6.2 Å. The polaron is bound by 327 meV, and its mass is 150. With the band's anisotropy, the coupling is taken to add to the polaron's mass as α = 9.38 would in a round band. By direction and band, the masses run from about 0.79 to 6.3 or more, so one mass stands for them only roughly. The polaron's binding and mass count as no value, since so strongly coupled a carrier may well trap itself and hop, which a large polaron's model doesn't describe."]}, "run_times": {"this_property": ["Our DFT code, r²SCAN DFPT Γ-point phonons, permittivity and Born charges with their ground state (28 atoms, 24 k-points): 23 min on 16 vCPUs (Intel Xeon).", "Our DFT code, r²SCAN single point with band energies, 3 runs (28 atoms, 24 k-points): from 11 s (bands at 14 k-points) to 33 s (bands at 105 k-points) on 16 vCPUs (Intel Xeon), summing to 58 s.", "Our DFT code, r²SCAN single point with band energies (28 atoms, 24 k-points, bands at 8 k-points): 30 s on 4 vCPUs (Intel Xeon).", "Together these used 6.5 vCPU-hours."]}}